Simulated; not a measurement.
{"formula": "CuAlTeS", "space_group": "I2_12_12_1", "property": "elastic stiffness", "method": {"name": "r²SCAN, from the stresses under strains of about 1% with the atoms relaxed, at 0 K", "program": "dft", "known_error": "In our tests of r²SCAN on semiconductors and insulators without moments, the bulk modulus was typically 6% from the measured one (167 crystals), and the shear modulus 4%, mostly too high (57)."}, "notes": ["The constants are the independent ones, in Voigt's notation, with x along a and y in the plane of a and b.", "The first three moduli are a polycrystal's, as Hill's means of Reuss's and Voigt's bounds, and they give the sound speeds and the Debye temperature. The hydrostatic bulk modulus is a single crystal's, in the limit of zero pressure. The minimum conductivity is Cahill's estimate of what vibrations alone would carry in the same solid fully disordered, at high temperature, and isn't the crystal's.", "An elastically stable crystal can still have unstable vibrations.", "The values leave out spin–orbit coupling.", "The remaining notes are on the crystal's structure and ground state.", "r²SCAN puts Cu's and Ag's filled d levels too high, so such a compound's gap is typically 0.6 to 1.1 eV too narrow, and can close."], "structure": {"cell": {"a": 5.676, "b": 5.689, "c": 11.198}, "sites": [["Cu", "4c", 0, 0.25, 0.1009], ["Al", "4c", 0, 0.25, 0.6105], ["Te", "4a", 0.2376, 0, 0.25], ["S", "4b", 0.25, 0.5139, 0]], "relaxed_in": "r²SCAN", "starting_structure": "a calculated one from the Open Quantum Materials Database"}, "values": {"bulk_modulus_GPa": 67.3, "shear_modulus_GPa": 30.6, "young_modulus_GPa": 79.8, "poisson_ratio": 0.3, "elastically_stable": true, "elastic_constants_GPa": {"C11": 95.8, "C12": 53.7, "C13": 55.0, "C22": 88.6, "C23": 54.8, "C33": 95.0, "C44": 41.8, "C55": 40.1, "C66": 43.4}, "density_g_per_cm3": 4.6, "hydrostatic_bulk_modulus_GPa": 67.2, "bulk_modulus_bounds_GPa": [67.2, 67.4], "shear_modulus_bounds_GPa": [28.4, 32.8], "universal_anisotropy_index": 0.77, "bulk_over_shear_modulus": 2.2, "young_moduli_along_x_y_z_GPa": [55.5, 49.4, 53.6], "linear_compressibilities_along_x_y_z_per_TPa": [4.65, 5.63, 4.59], "longitudinal_sound_speed_km_per_s": 4.85, "transverse_sound_speed_km_per_s": 2.58, "mean_sound_speed_km_per_s": 2.88, "debye_temperature_K": 304, "minimum_lattice_thermal_conductivity_W_per_m_K": 0.7}, "ground_state": {"method": "r²SCAN", "program": "dft", "energy_above_hull_meV_per_atom": 71, "magnetic_order": "none"}, "run_times": {"this_property": ["r²SCAN relaxation in a fixed cell for the elastic constants, 4 runs (8 atoms, 96 k-points, 4 steps): 12 to 18 s each on 16 vCPUs (AMD EPYC), summing to 59 s.", "r²SCAN relaxation in a fixed cell for the elastic constants, 3 runs (8 atoms, 96 k-points): from 16 s (2 steps) to 36 s (5 steps) on 4 vCPUs (AMD EPYC), summing to 83 s.", "Together these used 21 vCPU-minutes."]}}